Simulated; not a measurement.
{"formula": "BaHgSe2", "space_group": "Pmc2_1", "property": "the gap in a hybrid whose share of exact exchange follows the crystal's screening", "method": {"name": "a dielectric-dependent hybrid, starting from the crystal as relaxed in r²SCAN+rVV10", "program": "dft", "run_in": "DD-r²SCANH with spin–orbit coupling", "in_general": "DD-r²SCANH is r²SCAN with a share 1/ε∞ of exact exchange at every range. Elements beyond Ni bring spin–orbit coupling, except beside some lanthanides. Zero-point motion, narrowing wide gaps by up to 1 eV, is omitted. Allowing for both, over 39 solids (Riemelmoser et al., 2026, Nat. Commun. 17, 8323) its mean error was 0.1 eV for gaps under 4.5 eV and 0.4 above. HSE06 rivals it only below 2 eV. The DFT code gives the permittivity and the levels, and our own scripts find the band edges among them.", "caveats": ["This hybrid has no fitted number, but its authors chose r²SCAN as its base by agreement with measured band gaps, and this crystal may have been among those compared."]}, "structure": {"cell": {"a": 4.374, "b": 14.906, "c": 7.608}, "sites": [["Ba", "2a", 0, 0.1012, 0], ["Ba", "2a", 0, 0.3916, 0.3201], ["Hg", "2b", 0.5, 0.1433, 0.5066], ["Hg", "2b", 0.5, 0.3515, 0.8395], ["Se", "2a", 0, 0.2263, 0.621], ["Se", "2b", 0.5, 0.0164, 0.2755], ["Se", "2b", 0.5, 0.2603, 0.1116], ["Se", "2b", 0.5, 0.4701, 0.6113]], "relaxed_in": "r²SCAN+rVV10", "starting_structure": "a measured one from the Crystallography Open Database"}, "values": {"band_gap_by_DD-r²SCANH_in_eV": 1.73, "excess_of_the_least_direct_gap_over_the_band_gap_by_DD-r²SCANH_in_eV": 0.06, "electronic_permittivity_by_r²SCAN": 7.03}, "notes_on_the_results": {"notes": ["The DFT code calculated the crystal as relaxed in r²SCAN+rVV10, with no atom moved, in the dielectric-dependent hybrid DD-r²SCANH, which here is r²SCAN with 14.2% exact exchange at every range.", "That share is the inverse of the electronic permittivity, which by perturbation theory in r²SCAN is 7.03, the mean of the principal values 6.90, 7.04 and 7.15.", "Band gap in DD-r²SCANH, with spin–orbit coupling: 1.73 eV, indirect, from a point near k = (0.06, 0, 0) to the zone-boundary point k = (0, 0.5, 0). At their nearest, the two edges' k-points lie 0.23 Å⁻¹ apart. The least direct gap is 1.78 eV, at the zone-boundary point k = (0, 0.5, 0). Without the coupling the band gap is 1.82 eV. The change that the coupling makes was found on a coarser k-mesh. Here k is in the reciprocal axes of the conventional cell."]}, "run_times": {"this_calculation": ["r²SCAN DFPT permittivity and Born charges with their ground state (16 atoms, 60 k-points, 180-point k-mesh for the density and further k-points of its own for the field's response): 4.8 min on 16 vCPUs (Intel Xeon).", "r²SCAN-based global hybrid single point with band energies (16 atoms, 30 k-points, bands at 6 k-points): 2.4 min on 32 vCPUs (AMD EPYC).", "r²SCAN-based global hybrid single point with band energies (16 atoms, 8 k-points, bands at 4 k-points): 2.5 min on 16 vCPUs (AMD EPYC).", "r²SCAN+SOC single point with band energies (16 atoms, 12 k-points, with a search for the band edges over many further k-points): 38 s on 16 vCPUs (Intel Xeon).", "r²SCAN-based global hybrid+SOC single point with band energies (16 atoms, 8 k-points, bands at 3 k-points): 6.0 min on 32 vCPUs (AMD EPYC).", "Together these used 6.6 vCPU-hours."]}}